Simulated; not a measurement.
{"formula": "Rb2CaEuP2", "space_group": "P-4m2", "property": "electric field gradients and quadrupole couplings", "method": {"name": "r²SCAN+rVV10", "program": "dft", "known_error": "In our tests on 74 crystals, none a known magnet or with a U, 83 quadrupole couplings lay typically 10% from the measured ones, but small ones can be far off, and in four salts with nearly degenerate d orbitals Fe's Mössbauer splittings were mostly 1.6 to 3 times too large."}, "notes": ["The gradients are for atoms at rest. Vzz is the tensor's principal value of largest size. A coupling is the size of eQVzz/h, for the isotope's tabulated quadrupole moment Q (Stone, IAEA, INDC(NDS)-0833, 2021).", "Spin–orbit coupling is left out, which can move the gradients at and beside Eu. In our tests it moved some heavy elements' by next to nothing, and Bi's in Bi₂Se₃ by over half.", "We haven't compared a gradient at Eu with measurement, so the known error doesn't cover it.", "The gradients are those of the magnetic state, whose order, uneven filling of the orbitals or slight distortion can give a site a gradient or an asymmetry that the structure's symmetry forbids. Where it makes a site's atoms differ, the largest is given. An NQR line leaves out the hyperfine field of that order, which would split it.", "The remaining notes are on the crystal's structure and ground state.", "r²SCAN can make the volume of a compound of divalent Eu 5% too small.", "r²SCAN puts europium's filled 4f states too high, so the real gap may be much wider than r²SCAN's.", "r²SCAN+rVV10 can choose the wrong magnetic order, or give one to a crystal that really has none."], "values": {"sites": {"Rb": {"Vzz_1e21_V_per_m2": -2.33, "asymmetry": 0.17, "Vzz_axis": "along c (towards a neighbouring P)", "isotope": "87Rb", "quadrupole_coupling_size_MHz": 7.51, "highest_NQR_line_MHz": 3.77}, "Ca": {"Vzz_1e21_V_per_m2": 2.28, "asymmetry": 0.0, "isotope": "43Ca", "quadrupole_coupling_size_MHz": 2.25, "highest_NQR_line_MHz": 0.482}, "Eu": {"Vzz_1e21_V_per_m2": 9.98, "asymmetry": 0.0, "isotope": "151Eu", "quadrupole_coupling_size_MHz": 218, "highest_NQR_line_MHz": 65.4}, "P": {"Vzz_1e21_V_per_m2": -1.98, "asymmetry": 0.56}}}, "structure": {"cell": {"a": 5.098, "c": 7.751}, "sites": [["Rb", "2g", 0, 0.5, 0.3781], ["Ca", "1a", 0, 0, 0], ["Eu", "1b", 0.5, 0.5, 0], ["P", "2g", 0, 0.5, 0.8154]], "relaxed_in": "r²SCAN+rVV10", "starting_structure": "a calculated one from the Open Quantum Materials Database"}, "ground_state": {"method": "r²SCAN+rVV10", "program": "dft", "energy_above_hull_meV_per_atom": 34, "magnetic_order": "antiferromagnetic"}, "run_times": {"this_property": ["r²SCAN+rVV10 single point with electric field gradients (12 atoms, 96 k-points, spin-polarised): 19 s on 16 vCPUs (Intel Xeon)."]}}